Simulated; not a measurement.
{"material": "amorphous SiO₂/largely crystalline HfO₂ with an oxide layer of 75% Al and 25% La", "family": "dipole layers between amorphous silica and largely crystalline hafnia", "design": {"dopant": "Al", "codopant": "La", "share": 25}, "added_cations_1e14_per_cm2": {"Al": 5.44, "La": 1.81}, "method": "Learned potentials made this structure. NEP89 quenched the two films, and PET-MAD relaxed them, and then, with every mass set to 25 u, melted the middle of the stack at 5000 K, held it at 3200 K for 4.5 ps, cooled it to 1400 K in 9 ps and then to 100 K, and relaxed it. r²SCAN at 500 eV (PAW, Γ point, dipole correction) then relaxed it for up to 12 steps, towards 0.12 eV/Å. Atoms tagged 0 stayed where the potentials put them, and those tagged 2 moved as one body. The undoped stacks' and crystalline oxides' values were calculated beforehand in the DFT code, with the same PAW files. A threshold shift is the vacuum step of a blank, which is the same stack with a layer of HfO₂, less this stack's.", "check_against_measurements": "This method missed its check: for six elements, differences between mean shifts were 0.32 V off, where 0.25 was allowed and predicting no change gives 0.44. That supports a large change's direction, and not its size. The other quantities are unchecked. Measured with Al alone, in other stacks: +40 mV for each 10¹⁴/cm² (Suarez-Segovia et al., IEEE Electron Device Letters), and +0.12 V for 0.56 nm of its oxide (Zheng et al., IEEE Transactions on Electron Devices, 2022).", "limits": "There is no silicon channel, gate metal or fixed charge, and the layer was put at the interface by hand. The potentials have no explicit long-range electrostatics. PET-MAD's energies favour large dipoles more than r²SCAN's do, so it probably exaggerates differences between layers. The slab's free faces can set its gap. The melt's height is fixed by an assumed volume for each oxide, which the added thickness mostly repeats.", "note": "This is one small glass. Its step scatters from glass to glass by 0.6 to 1.2 V, depending on the layer, so only the mean of many is a prediction. A state's shares are as the DFT code divides it among the atoms, and another division would give other shares.", "zero_of_the_shifts": "The blank only adds HfO₂ to HfO₂, which should shift nothing, yet its vacuum step lies 0.26 ± 0.05 V from that of the stack with no layer, for an unknown cause. So the zero of these shifts is unsure by about that much, and those from the blank were mostly more negative than the measured ones. This layer's mean shift is negative from the blank and positive from the stack with no layer, so the calculation doesn't show which way it moves a threshold.", "threshold_shift_of_all_cells_V": {"mean": -0.22, "standard_error": 0.081, "cells": 126, "mean_from_the_stack_with_no_layer": 0.052}, "r2SCAN": {"vacuum_step_hafnia_less_silica_eV": -0.244, "slab_gap_eV": 4.183, "highest_filled_state_shares": {"Si": 0.0, "O": 0.95, "Hf": 0.04, "Al": 0.0, "La": 0.0}, "lowest_empty_state_shares": {"Si": 0.01, "O": 0.45, "Hf": 0.51, "Al": 0.0, "La": 0.03}, "threshold_shift_V": -0.153, "largest_force_left_eV_per_angstrom": 0.199, "dopants": {"Al": {"effective_coordination_number": 4.04, "oxygen_bond_angstrom": 1.775, "share_of_its_oxygens_on_Si": 0.48, "share_of_its_oxygens_on_Hf": 0.52}, "La": {"effective_coordination_number": 6.4, "oxygen_bond_angstrom": 2.534, "share_of_its_oxygens_on_Si": 0.38, "share_of_its_oxygens_on_Hf": 0.75}}, "Si_O_Si_bridges": 40, "oxygens_on_one_Si": 16, "O_O_bonds": 0}, "structure_from_the_learned_potentials": {"cell_angstrom": [10.5, 10.5, 30.0], "elements": "Si O O Si Si Si Si O O Si Si O Si O O O O O O Si O O Si O O O O Si O Si O Si O O O O O O Si O O O Si O Si O Si Si O Si O Si Si O O Si O O O O O O O Si O Si O O O O O O O O O O Hf O O O O O O Hf Hf O Hf Hf Hf Hf O Hf O O Hf Hf Hf O O O O O O Hf Hf O O O O O O O Hf O O Hf O O O O O Hf O Hf O O O O O O O Hf O Hf O Hf Hf O O O Hf O Hf Hf O O O O Al Al La Al O O O O O O La Al Al O O Al", "tags": "11100111110010101000110110011010100010101011100001110010100110110111010111121121121111111211121121112122112111212211122121112212122112112111221111111111111111111111", "positions_angstrom": [[3.199, 0.482, 14.632], [4.356, 4.526, 10.944], [3.546, 8.26, 11.799], [3.596, 3.694, 6.793], [5.059, 10.08, 8.613], [7.502, 2.856, 12.577], [0.233, 3.991, 12.809], [10.366, 10.053, 12.5], [2.394, 1.045, 13.112], [2.11, 7.505, 11.478], [6.963, 6.134, 8.38], [6.933, 4.547, 8.671], [10.134, 9.334, 11.071], [4.485, 0.013, 5.402], [6.314, 3.931, 12.683], [4.47, 0.942, 7.917], [8.221, 9.395, 14.162], [0.477, 1.61, 8.06], [4.698, 9.013, 7.465], [1.615, 8.083, 7.252], [1.207, 4.561, 11.676], [10.328, 5.815, 9.52], [4.222, 6.594, 6.746], [8.26, 3.084, 14.003], [8.05, 3.279, 11.054], [10.227, 4.294, 7.402], [6.672, 10.283, 8.779], [4.62, 9.363, 11.395], [4.014, 2.974, 12.992], [5.058, 1.201, 6.399], [9.201, 9.835, 16.709], [3.952, 9.093, 6.001], [10.025, 10.448, 9.894], [4.401, 7.62, 5.465], [2.312, 8.982, 6.042], [0.42, 6.954, 7.179], [1.663, 7.078, 12.958], [8.428, 6.353, 7.678], [4.314, 3.293, 9.865], [5.656, 6.439, 7.488], [0.992, 8.484, 10.824], [4.059, 3.789, 8.34], [3.605, 1.681, 12.119], [3.351, 2.123, 10.588], [7.244, 3.225, 9.633], [4.502, 2.638, 5.949], [7.608, 0.792, 7.88], [0.862, 3.185, 7.877], [8.03, 2.126, 8.752], [7.327, 7.728, 11.212], [2.401, 7.18, 15.874], [1.165, 5.134, 10.191], [9.959, 5.845, 7.918], [2.048, 3.235, 6.777], [8.769, 8.449, 11.064], [10.395, 0.1, 8.314], [6.904, 7.041, 9.779], [1.39, 3.783, 9.304], [3.802, 5.15, 6.144], [4.242, 9.694, 9.893], [5.685, 8.304, 14.458], [8.996, 0.065, 7.451], [9.622, 5.123, 13.044], [4.797, 4.379, 12.531], [0.916, 9.347, 8.053], [7.76, 0.113, 16.988], [5.773, 2.593, 9.934], [6.191, 8.969, 11.638], [6.688, 1.162, 6.564], [2.263, 6.338, 10.354], [2.917, 7.122, 7.66], [7.217, 6.794, 12.492], [3.854, 10.11, 20.782], [3.792, 2.342, 20.498], [1.012, 8.212, 20.373], [6.68, 0.229, 24.598], [6.656, 5.342, 17.132], [8.406, 1.239, 17.958], [8.61, 6.005, 22.958], [9.248, 2.83, 19.722], [6.549, 9.84, 17.697], [9.874, 3.965, 22.216], [6.372, 4.573, 19.188], [7.378, 2.888, 18.84], [8.998, 6.875, 18.806], [7.054, 1.295, 12.652], [2.847, 1.745, 18.781], [5.39, 6.606, 19.904], [0.158, 2.347, 21.293], [5.208, 5.805, 23.467], [9.006, 7.411, 20.796], [5.486, 2.231, 21.683], [4.768, 6.006, 17.038], [3.521, 9.396, 23.425], [6.541, 10.245, 13.788], [10.301, 5.921, 21.683], [7.547, 7.583, 22.251], [3.86, 0.095, 18.333], [1.396, 3.492, 19.876], [7.016, 6.938, 18.413], [6.593, 4.806, 24.441], [1.014, 3.882, 14.262], [0.313, 7.506, 22.721], [5.44, 9.848, 23.407], [2.702, 8.702, 19.578], [6.427, 8.381, 20.65], [7.354, 2.672, 22.508], [6.17, 6.042, 21.676], [6.905, 3.306, 16.843], [3.782, 5.219, 19.711], [1.932, 2.468, 22.342], [10.273, 5.53, 19.654], [2.685, 0.54, 22.17], [6.006, 7.876, 23.577], [8.701, 5.051, 17.785], [5.628, 9.992, 19.694], [6.195, 1.609, 19.722], [6.326, 0.261, 21.79], [4.566, 4.092, 22.444], [4.796, 0.366, 14.81], [3.454, 6.537, 23.969], [2.894, 4.143, 21.251], [0.878, 1.93, 17.832], [10.378, 0.16, 18.387], [8.489, 9.262, 22.869], [9.833, 0.797, 22.313], [7.368, 0.899, 15.596], [8.845, 2.392, 24.547], [3.522, 3.254, 17.765], [1.781, 5.631, 21.935], [4.401, 1.283, 22.994], [10.404, 3.935, 18.382], [4.666, 8.249, 18.838], [8.123, 0.921, 23.428], [1.359, 9.416, 17.812], [10.157, 9.234, 21.571], [8.247, 4.048, 23.642], [9.583, 3.124, 16.36], [1.298, 0.746, 20.151], [9.355, 9.82, 19.764], [2.404, 7.664, 22.725], [1.399, 9.595, 22.473], [3.104, 5.206, 17.772], [0.984, 2.647, 15.796], [4.712, 5.701, 13.434], [3.62, 7.496, 21.099], [2.313, 7.04, 18.363], [2.612, 1.491, 15.707], [8.041, 2.591, 15.636], [6.162, 6.665, 13.888], [4.525, 8.63, 16.438], [0.491, 1.037, 13.067], [10.118, 7.228, 17.278], [1.274, 4.51, 16.981], [10.418, 2.469, 12.366], [2.705, 9.46, 14.683], [7.175, 6.009, 15.286], [0.197, 8.28, 14.977], [9.606, 5.936, 15.032], [9.732, 9.737, 14.93], [1.827, 7.968, 14.411], [4.545, 0.307, 12.176], [0.093, 0.873, 14.794], [1.255, 7.772, 17.11]]}, "structure_after_r2SCAN": {"cell_angstrom": [10.5, 10.5, 30.0], "elements": "Si O O Si Si Si Si O O Si Si O Si O O O O O O Si O O Si O O O O Si O Si O Si O O O O O O Si O O O Si O Si O Si Si O Si O Si Si O O Si O O O O O O O Si O Si O O O O O O O O O O Hf O O O O O O Hf Hf O Hf Hf Hf Hf O Hf O O Hf Hf Hf O O O O O O Hf Hf O O O O O O O Hf O O Hf O O O O O Hf O Hf O O O O O O O Hf O Hf O Hf Hf O O O Hf O Hf Hf O O O O Al Al La Al O O O O O O La Al Al O O Al", "tags": "11100111110010101000110110011010100010101011100001110010100110110111010111121121121111111211121121112122112111212211122121112212122112112111221111111111111111111111", "positions_angstrom": [[2.808, 0.429, 14.556], [4.148, 4.473, 10.878], [3.354, 8.244, 11.736], [3.596, 3.694, 6.793], [5.059, 10.08, 8.613], [7.213, 2.908, 12.556], [-0.037, 3.941, 12.761], [10.223, 9.981, 12.468], [2.11, 1.032, 13.026], [1.925, 7.49, 11.444], [6.963, 6.134, 8.38], [6.933, 4.547, 8.671], [9.987, 9.294, 11.03], [4.485, 0.013, 5.402], [6.048, 4.011, 12.627], [4.47, 0.942, 7.917], [7.871, 9.436, 13.942], [0.477, 1.61, 8.06], [4.698, 9.013, 7.465], [1.615, 8.083, 7.252], [1.043, 4.482, 11.703], [10.261, 5.77, 9.528], [4.222, 6.594, 6.746], [7.875, 3.149, 14.045], [7.869, 3.305, 11.08], [10.227, 4.294, 7.402], [6.672, 10.283, 8.779], [4.431, 9.334, 11.335], [3.768, 2.947, 12.943], [5.058, 1.201, 6.399], [8.628, 9.782, 16.56], [3.952, 9.093, 6.001], [9.949, 10.437, 9.873], [4.401, 7.62, 5.465], [2.312, 8.982, 6.042], [0.42, 6.954, 7.179], [1.382, 7.089, 12.889], [8.428, 6.353, 7.678], [4.225, 3.226, 9.839], [5.656, 6.439, 7.488], [0.825, 8.434, 10.723], [4.059, 3.789, 8.34], [3.378, 1.641, 12.084], [3.25, 2.047, 10.525], [7.175, 3.211, 9.612], [4.502, 2.638, 5.949], [7.608, 0.792, 7.88], [0.862, 3.185, 7.877], [8.03, 2.126, 8.752], [7.161, 7.735, 11.2], [1.914, 7.095, 15.831], [1.078, 5.082, 10.225], [9.959, 5.845, 7.918], [2.048, 3.235, 6.777], [8.613, 8.432, 11.049], [10.395, 0.1, 8.314], [6.824, 7.04, 9.754], [1.39, 3.783, 9.304], [3.802, 5.15, 6.144], [4.143, 9.7, 9.828], [5.308, 8.333, 14.329], [8.996, 0.065, 7.451], [9.361, 5.081, 12.96], [4.508, 4.37, 12.474], [0.916, 9.347, 8.053], [7.151, -0.057, 16.903], [5.704, 2.568, 9.897], [6.009, 8.979, 11.557], [6.688, 1.162, 6.564], [2.16, 6.286, 10.386], [2.917, 7.122, 7.66], [6.93, 6.796, 12.459], [2.737, 10.005, 20.446], [2.835, 2.201, 20.332], [0.021, 7.924, 20.278], [5.653, 0.009, 24.472], [6.038, 5.219, 17.004], [7.67, 1.023, 17.988], [7.583, 5.786, 22.832], [8.329, 2.778, 19.596], [5.936, 9.608, 17.531], [8.847, 3.745, 22.091], [5.625, 4.422, 19.044], [6.507, 2.665, 18.738], [8.299, 7.014, 18.694], [6.724, 1.367, 12.637], [2.152, 1.489, 18.564], [4.654, 6.388, 19.643], [-0.83, 2.16, 21.188], [4.181, 5.586, 23.342], [8.002, 7.187, 20.744], [4.459, 2.062, 21.59], [4.119, 5.883, 17.107], [2.493, 9.177, 23.3], [6.152, 10.255, 13.696], [9.266, 5.693, 21.568], [6.52, 7.364, 22.126], [3.454, 0.136, 18.012], [0.414, 3.338, 19.81], [6.301, 6.822, 18.326], [5.565, 4.587, 24.316], [0.596, 3.73, 14.27], [-0.715, 7.286, 22.596], [4.413, 9.628, 23.282], [1.764, 8.255, 19.526], [5.459, 8.178, 20.509], [6.327, 2.452, 22.382], [5.144, 5.825, 21.517], [6.255, 3.162, 16.721], [2.907, 5.072, 19.545], [0.905, 2.249, 22.217], [9.356, 5.475, 19.529], [1.657, 0.32, 22.045], [4.979, 7.656, 23.452], [8.016, 5.067, 17.508], [4.695, 9.85, 19.56], [5.292, 1.457, 19.666], [5.298, 0.041, 21.665], [3.539, 3.872, 22.319], [4.392, 0.406, 14.736], [2.426, 6.317, 23.844], [1.914, 4.009, 21.05], [0.195, 1.673, 17.734], [9.67, -0.044, 18.37], [7.462, 9.043, 22.743], [8.806, 0.577, 22.187], [6.841, 0.793, 15.521], [7.818, 2.173, 24.422], [2.535, 3.117, 17.563], [0.754, 5.412, 21.81], [3.373, 1.063, 22.868], [9.562, 3.875, 18.292], [3.755, 8.101, 18.703], [7.095, 0.701, 23.303], [0.724, 9.304, 17.794], [9.136, 8.992, 21.456], [7.219, 3.828, 23.517], [8.981, 2.95, 16.359], [0.177, 0.537, 20.102], [8.495, 9.199, 19.367], [1.376, 7.444, 22.6], [0.372, 9.376, 22.348], [2.322, 5.151, 17.584], [0.496, 2.524, 15.851], [4.332, 5.713, 13.32], [2.651, 7.295, 21.057], [1.328, 6.798, 18.208], [2.088, 1.331, 15.638], [7.476, 2.474, 15.593], [5.765, 6.695, 13.77], [4.041, 8.555, 16.33], [0.181, 1.03, 13.017], [9.395, 7.167, 17.074], [0.445, 4.47, 16.889], [10.112, 2.437, 12.269], [2.381, 9.383, 14.56], [6.573, 5.937, 15.202], [-0.105, 8.384, 15.083], [9.004, 5.502, 15.081], [9.298, 9.741, 14.843], [1.428, 7.934, 14.353], [4.31, 0.254, 12.154], [-0.371, 0.87, 14.702], [0.513, 7.762, 16.823]]}, "run_times": ["melt and quench of 2 cells with the learned potential PET-MAD, 64 runs (164 atoms): 3,128 to 5,920 s each on 4 vCPUs (AMD EPYC).", "r²SCAN relaxation, 128 runs (164 atoms): 128 to 1,549 s each on 16 vCPUs (AMD EPYC, Intel Xeon).", "HSE06 single point, 4 runs (164 atoms): 584 to 747 s each on 16 vCPUs (Intel Xeon)."]}